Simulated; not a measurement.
{"formula": "LaNiAl4", "space_group": "Pmma", "property": "relaxed structure and formation energy", "method": {"name": "r²SCAN", "program": "dft", "known_error": "On alloys and other crystals with few anions or none in our tests, it missed measured formation enthalpies by 0.05 eV per atom and volumes by 1.5% on average. Its competing phases and elements may have used any of our builds. Put on one zero, their energies agreed within 0.13 meV per atom in nine of ten, but about one magnetic run in fifty ended in another state."}, "notes": ["A learned potential took the relaxation's first steps, and DFT finished it. No distortion of lower symmetry was looked for, except any that an order of spins or orbitals brings, so the crystal may be unstable against one.", "The hull is built from a list of measured and predicted phases of these elements, in the same method. Most of those were relaxed by a learned potential and then loosely by DFT, which in a few left the potential's cell as it was.", "In our tests the cohesive energies of 22 transition metals missed by 0.4 eV per atom on average, and a compound carries its elements' errors in proportion.", "The states at the Fermi level are averaged over about 0.1 eV.", "A label such as Al1 counts that element's sites, in the structure's order.", "The formation energy is relative to double hcp La, ferromagnetic fcc Ni and fcc Al."], "structure": {"cell": {"a": 7.722, "b": 4.01, "c": 7.107}, "sites": [["La", "2e", 0.25, 0, 0.3846], ["Ni", "2e", 0.25, 0, 0.8235], ["Al", "2a", 0, 0, 0], ["Al", "2f", 0.25, 0.5, 0.0465], ["Al", "4j", 0.0735, 0.5, 0.7104]], "relaxed_in": "r²SCAN", "before_relaxation": {"source": "a calculated one from the Alexandria database", "space_group": "Pmma", "cell": {"a": 7.8, "b": 4.049, "c": 7.032}, "sites": [["La", "2e", 0.25, 0, 0.3777], ["Ni", "2e", 0.25, 0, 0.8197], ["Al", "2a", 0, 0, 0], ["Al", "2f", 0.25, 0.5, 0.0434], ["Al", "4j", 0.074, 0.5, 0.6994]]}}, "values": {"formation_energy_eV_per_atom": -0.505, "energy_above_hull_meV_per_atom": 79, "cohesive_energy_eV_per_atom": 4.33, "band_gap_eV": 0.0, "states_at_fermi_level_per_eV_per_atom": 0.6, "unenhanced_sommerfeld_coefficient_mJ_per_K2_per_mol_of_atoms": 1.42, "density_g_per_cm3": 4.61, "volume_Å3_per_atom": 18.34, "magnetic_order": "none", "dimensions_of_bonding": 3, "is_polar": false, "nearest_neighbours_Å": {"Ni–Al": 2.3, "La–Ni": 3.12}, "neighbours": {"La": "1 Ni at 3.12 Å, 12 Al (2 at 3.13, 4 at 3.27 and 6 at 3.35 Å) and 2 La at 4.01 Å [1 more Ni at 3.99 Å]", "Ni": "8 Al (2 at 2.30, 4 at 2.55 and 2 at 2.56 Å) and 1 La at 3.12 Å", "Al1": "2 Ni at 2.30 Å (180° apart), 8 Al (4 at 2.80 and 4 at 2.93 Å) and 2 La at 3.35 Å [cuboctahedron]", "Al2": "2 Ni at 2.56 Å, 8 Al (2 at 2.75, 4 at 2.80 and 2 at 3.04 Å) and 2 La at 3.13 Å [distorted cuboctahedron]", "Al3": "2 Ni at 2.55 Å, 6 Al at 2.73 to 3.20 Å and 4 La (2 at 3.27 and 2 at 3.35 Å)"}, "lowest_mixture_of_other_formulas": [{"formula": "LaNi2Al5", "space_group": "Immm", "share_of_atoms": 0.667, "formation_energy_eV_per_atom": -0.636, "structure_is_from": "the Materials Project"}, {"formula": "LaAl3", "space_group": "P6_3/mmc", "share_of_atoms": 0.333, "formation_energy_eV_per_atom": -0.481, "structure_is_from": "the Materials Project"}], "energy_above_that_mixture_meV_per_atom": 79}, "notes_on_the_results": {"notes": ["Another structure of this formula, one built by analogy with a form of PrNiAl₄, in space group Cmcm, lies 46 meV per atom below the crystal. That structure has a formation energy of −0.551 eV per atom and 18.4 Å³ per atom, and is listed with 12 atoms in its primitive cell. On its own mesh of k-points, that structure's gap is zero in r²SCAN.", "The relaxed crystal is itself among the listed phases, one built by analogy with a form of LaCoAl₄.", "No lower state came from starting with parallel or opposed spins."]}, "run_times": {"relaxation_and_ground_state": ["The learned potential PET-OMat, first guess at the structure, which DFT may not use (12 atoms): 13 s on 4 vCPUs (AMD EPYC).", "r²SCAN single point, 8 runs (12 atoms): from 12 s (160 k-points, light settings) to 41 s (160 k-points, spin-polarised, light settings) on 4 vCPUs (Intel Xeon), summing to 3.3 min.", "r²SCAN single point, 4 runs (24 atoms, spin-polarised, light settings): from 11 s to 18 s (both of those: 80 k-points) on 16 vCPUs (Intel Xeon), summing to 61 s.", "r²SCAN relaxation, 2 runs (12 atoms): 17 s (400 k-points, 6 steps) and 18 s (168 k-points, 9 steps) on 16 vCPUs (Intel Xeon).", "r²SCAN single point with band energies (12 atoms, 224 k-points, bands at 210 k-points): 11 s on 16 vCPUs (Intel Xeon).", "Together these used 43 vCPU-minutes."]}}